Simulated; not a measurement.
{"material": "amorphous Ta₆₉Hf₃₁ oxide", "family": "optical oxide films and glasses", "design": {"base": "Ta", "second": "Hf", "second_percent": 31, "third": null, "third_percent": 0, "fourth": null, "fourth_percent": 0}, "nominal_atomic_percent": {"Hf": 9.27, "O": 70.1, "Ta": 20.63}, "method": "One cell of this glass, which learned potentials quenched from the melt and DFT then relaxed. One cell's values scatter about the glass's. Springs kept the hot anions from pairing. So fast a quench leaves more disorder than a real glass has, and the composition may really crystallise or unmix. VASP then calculated the cells in r²SCAN+rVV10 at one k-point, without spin. A cell counts as relaxed if no force is over 0.15 eV/Å. A learned potential proposes how the ions follow a strain or a field, and directions in which it slides are pinned. That can leave one cell's modulus a fifth too high. The moduli are Voigt's averages, an upper bound. Neighbours are counted within 1.32 times the cation's usual distance to its three nearest anions, and their means are over the cations. The mean bond length averages each kind of bond's median. The formation energy is from the elements' crystals and molecules, whose runs had their own cutoff and k-meshes, with no correction. The electrons' responses are plain r²SCAN's. The spectrum is of independent electrons on a finer mesh, with the empty bands raised by HSE06's shift. Tauc's line is fitted where α is 30,000 to 200,000 per cm, and no gap is given where it ends well below the cells' lowest transitions. The index is at 633 nm, from ε∞ in a finite field, with that spectrum's dispersion.", "check_against_measurements": {"summary": "Against measurements on dense films and bulk glasses of oxides and oxynitrides, this method's mean error, and its root-mean-square error in a change, were: density 1% low and 5% (45 cases); Young's modulus 18% low and 21% (29 cases); index 1% high and 3% (34 cases); dielectric constant κ 3% low and 37% (76 cases); Tauc gap 13% low and 23% (31 cases, and 1 with no value). Over amorphous materials of all sorts, they were 1% high and 2% for 50 bond lengths, and 1% high and 13% for 53 coordination numbers. No formation energy or thermal conductivity was compared.", "properties": {"density": {"bar": "met", "least_change_taken_as_resolved": "12%"}, "Young's modulus": {"bar": "missed, with an error in a change of 21% (23% among films), against a bar of 11% and 64% for predicting no change", "least_change_taken_as_resolved": "26%"}, "refractive index": {"bar": "missed, with an error in a change of 4.1% among films, against a bar of 3.5% and 19% for predicting no change", "least_change_taken_as_resolved": "7%"}, "dielectric constant κ": {"bar": "missed, with an error in a change of 37% (45% among films), against a bar of 15% and 90% for predicting no change", "least_change_taken_as_resolved": "57%"}, "Tauc gap": {"bar": "missed, with an error in a change of 23%, against a bar of 9% and 39% for predicting no change", "least_change_taken_as_resolved": "26%"}, "mean bond length": {"bar": "missed, with an error in a change of 2.7% among films, against a bar of 2% and 22% for predicting no change", "least_change_taken_as_resolved": "4%"}, "mean coordination number": {"bar": "missed, with an error in a change of 13% (15% among films), against a bar of 10% and 69% for predicting no change", "least_change_taken_as_resolved": "17%"}}}, "atoms_in_the_cell": {"Hf": 9, "O": 68, "Ta": 20}, "density_g_per_cm3": 7.697, "youngs_modulus_gpa": 95.491, "mean_coordination": 5.724, "mean_bond_length_angstrom": 2.002, "formation_energy_ev_per_atom": -3.218, "bulk_modulus_gpa": 73.3, "shear_modulus_gpa": 37.218, "failures": [], "structure_from_the_learned_potential": {"cubic_cell_side_angstrom": 11.105, "positions_angstrom": {"Hf": [[5.32, 3.282, 2.601], [10.801, 5.379, 2.517], [9.845, 10.972, 6.799], [0.291, 8.278, 5.114], [7.369, 8.627, 5.692], [7.538, 10.416, 9.049], [3.886, 5.274, 7.781], [8.369, 2.673, 4.184], [9.999, 2.293, 9.258]], "O": [[9.14, 5.36, 1.377], [7.163, 7.621, 7.514], [9.558, 4.261, 3.799], [3.304, 3.53, 1.916], [0.96, 3.872, 3.129], [0.414, 7.42, 6.971], [8.254, 8.729, 9.691], [11.082, 3.956, 8.764], [11.023, 7.293, 1.822], [3.107, 6.31, 0.963], [5.777, 4.724, 8.434], [7.446, 6.038, 10.219], [8.087, 3.907, 5.753], [4.253, 7.14, 8.574], [5.413, 4.931, 1.385], [1.415, 6.647, 9.258], [7.442, 3.568, 2.339], [10.961, 9.618, 3.468], [10.92, 4.58, 6.223], [6.368, 2.395, 4.36], [10.203, 7.009, 9.307], [4.509, 6.188, 3.559], [10.559, 6.535, 4.342], [2.306, 2.442, 8.006], [3.942, 6.27, 6.088], [10.786, 1.795, 7.214], [3.274, 0.339, 10.717], [6.747, 6.935, 1.679], [4.747, 10.737, 1.563], [5.487, 8.533, 5.185], [4.018, 2.629, 4.094], [9.275, 0.923, 4.956], [4.084, 8.496, 2.758], [9.485, 9.363, 5.405], [2.139, 0.976, 2.45], [0.772, 10.335, 5.886], [5.761, 1.856, 1.354], [7.328, 0.602, 10.877], [9.482, 2.331, 0.13], [7.53, 9.754, 3.871], [4.156, 0.71, 6.242], [2.252, 2.81, 10.598], [2.367, 10.973, 8.086], [1.767, 9.546, 1.495], [0.775, 4.882, 0.764], [0.384, 0.957, 9.857], [8.513, 1.195, 2.606], [5.615, 10.401, 9.59], [8.377, 3.324, 8.708], [4.722, 7.97, 0.105], [9.247, 5.909, 7.436], [8.013, 6.793, 5.109], [3.172, 8.823, 6.437], [6.366, 2.066, 7.369], [7.132, 3.548, 10.939], [1.895, 4.904, 7.359], [10.695, 9.693, 8.084], [1.619, 2.29, 5.238], [4.255, 3.647, 6.548], [8.992, 0.636, 8.608], [2.265, 8.852, 9.792], [3.145, 10.518, 4.296], [10.869, 9.172, 10.743], [3.344, 5.177, 9.883], [2.024, 7.811, 4.339], [7.782, 10.211, 7.054], [9.338, 10.004, 1.708], [5.172, 2.083, 9.836]], "Ta": [[7.871, 2.003, 0.948], [2.641, 10.521, 6.262], [3.889, 7.583, 4.832], [9.197, 5.402, 5.469], [2.484, 4.419, 0.367], [1.013, 3.111, 6.821], [9.129, 10.515, 3.568], [2.227, 2.556, 3.393], [8.254, 7.038, 8.863], [3.202, 10.265, 2.474], [5.146, 2.213, 5.926], [6.543, 3.188, 8.973], [3.329, 7.28, 10.124], [5.138, 0.504, 10.939], [0.479, 8.496, 9.18], [0.165, 5.749, 7.995], [11.023, 9.069, 1.538], [2.131, 1.196, 9.472], [4.801, 6.934, 1.801], [7.374, 5.302, 0.888]]}}, "structure_relaxed_by_dft": {"cubic_cell_side_angstrom": 11.085, "positions_angstrom": {"Hf": [[5.306, 3.295, 2.607], [10.782, 5.378, 2.52], [9.811, 10.969, 6.782], [0.28, 8.278, 5.117], [7.348, 8.614, 5.672], [7.504, 10.391, 9.014], [3.895, 5.258, 7.76], [8.36, 2.671, 4.168], [9.982, 2.277, 9.249]], "O": [[9.147, 5.324, 1.363], [7.161, 7.631, 7.505], [9.554, 4.249, 3.79], [3.305, 3.529, 1.919], [0.97, 3.876, 3.143], [0.437, 7.429, 6.982], [8.24, 8.727, 9.694], [11.06, 3.952, 8.76], [10.972, 7.284, 1.819], [3.115, 6.309, 0.954], [5.796, 4.721, 8.398], [7.429, 6.022, 10.205], [8.067, 3.888, 5.743], [4.272, 7.127, 8.541], [5.405, 4.931, 1.363], [1.422, 6.63, 9.274], [7.428, 3.571, 2.337], [10.93, 9.608, 3.459], [10.912, 4.582, 6.218], [6.358, 2.374, 4.342], [10.191, 7.009, 9.289], [4.508, 6.166, 3.551], [10.533, 6.529, 4.35], [2.314, 2.448, 8.005], [3.904, 6.244, 6.063], [10.761, 1.794, 7.209], [3.253, 0.322, 10.745], [6.767, 6.924, 1.701], [4.785, 10.695, 1.571], [5.455, 8.521, 5.193], [4.003, 2.662, 4.108], [9.267, 0.925, 4.936], [4.079, 8.477, 2.761], [9.453, 9.334, 5.387], [2.147, 0.964, 2.442], [0.749, 10.324, 5.87], [5.735, 1.867, 1.354], [7.301, 0.606, 10.837], [9.466, 2.328, 0.138], [7.488, 9.733, 3.86], [4.162, 0.69, 6.227], [2.254, 2.811, 10.582], [2.35, 10.956, 8.076], [1.772, 9.505, 1.492], [0.78, 4.89, 0.773], [0.387, 0.948, 9.86], [8.477, 1.19, 2.603], [5.58, 10.383, 9.549], [8.366, 3.312, 8.699], [4.738, 7.963, 0.103], [9.241, 5.917, 7.417], [7.978, 6.774, 5.095], [3.136, 8.797, 6.433], [6.364, 2.035, 7.364], [7.106, 3.536, 10.917], [1.898, 4.895, 7.35], [10.65, 9.685, 8.054], [1.617, 2.248, 5.236], [4.263, 3.63, 6.546], [8.967, 0.632, 8.598], [2.282, 8.845, 9.744], [3.133, 10.47, 4.287], [10.869, 9.166, 10.707], [3.367, 5.166, 9.855], [1.998, 7.782, 4.311], [7.758, 10.21, 7.014], [9.307, 9.999, 1.692], [5.13, 2.081, 9.817]], "Ta": [[7.842, 2.003, 0.942], [2.625, 10.502, 6.245], [3.861, 7.57, 4.81], [9.176, 5.393, 5.464], [2.49, 4.422, 0.37], [1.022, 3.104, 6.817], [9.098, 10.493, 3.558], [2.226, 2.549, 3.396], [8.245, 7.036, 8.858], [3.205, 10.253, 2.455], [5.151, 2.195, 5.908], [6.53, 3.17, 8.957], [3.341, 7.271, 10.092], [5.132, 0.495, 10.926], [0.493, 8.488, 9.134], [0.178, 5.735, 7.992], [10.994, 9.061, 1.521], [2.136, 1.186, 9.476], [4.813, 6.927, 1.795], [7.371, 5.292, 0.891]]}}, "run_times": ["melt and quench on the learned potential PET-MAD-S 1.6 (with VASP's single points, to correct its pressure), 6 runs (97 atoms): 4,912 to 7,134 s each on 4 vCPUs (AMD EPYC, Intel Xeon).", "r²SCAN+rVV10 relaxation in VASP, 6 runs (97 atoms): 386 to 2,500 s each on 16 vCPUs (AMD EPYC, Intel Xeon).", "r²SCAN response to a field in VASP, 4 runs (97 atoms): 1,251 to 3,382 s each on 16 vCPUs (AMD EPYC, Intel Xeon).", "r²SCAN+rVV10 force constants in VASP, 4 runs (97 atoms): 611 to 1,064 s each on 16 vCPUs (AMD EPYC, Intel Xeon).", "r²SCAN+rVV10 elastic constants in VASP, 6 runs (97 atoms): 886 to 1,216 s each on 16 vCPUs (AMD EPYC, Intel Xeon).", "HSE06 levels in VASP, 4 runs (97 atoms): 233 to 316 s each on 16 vCPUs (AMD EPYC).", "r²SCAN optical spectrum in VASP, 4 runs (97 atoms): 556 to 943 s each on 16 vCPUs (AMD EPYC, Intel Xeon).", "r²SCAN response to a field in VASP (again, by damped steps, as the Born charges had missed their sum rule), 2 runs (97 atoms): 3,690 to 4,191 s each on 16 vCPUs (AMD EPYC)."]}